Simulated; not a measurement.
{"formula": "YMoGe3", "space_group": "P6_3/mmc", "property": "optical response and colour of a metal", "method": {"name": "r²SCAN", "program": "dft", "known_error": "In our tests on 21 metals, its reflectance near 633 nm missed the measured one by 4 percentage points in the median, but by 19 to 28 in copper, TiN and AuAl₂, and in an earlier test by 38 in VN."}, "notes": ["The spectrum is that of independent particles, without local fields or spin–orbit coupling. The free electrons' damping isn't calculated, but taken as 0.1 eV. The transitions between bands are smeared by 0.1 eV, and their lifetimes, which would smooth peaks and dips, are left out.", "A reflectance is a flat surface's at normal incidence, and the colour is that of its mirror reflection in daylight. They and ε are means over polarisations. The film is free-standing and has that mean ε, and the sunlight is AM1.5G. The sphere is far smaller than the wavelength, and a value for a range is a mean over photon energy. The dip is the lowest clear local minimum from 390 to 750 nm, and its place is only rough.", "The lowest plasmon is taken as the first energy at which ε₁ rises through zero with an ε₂ under 2, or under 5 if that zero is sharp. The strongest peak of energy loss can lie far higher. Over 8 eV ε₁ often grazes zero, so the plasmon can be many eV wide, and another zero could have counted. Its energy hasn't been tested against measurement."], "values": {"unscreened_plasma_energy_of_free_electrons_eV": 2.94, "least_unscreened_plasma_energy_over_polarisations_eV": 2.28, "polarisation_of_plasmon_and_onset": "along c", "lowest_plasmon_eV": 17.59, "interband_onset_eV": null, "reflectance_percent": {"450 nm": 53, "550 nm": 50, "633 nm": 47, "650 nm": 47}, "permittivity_at_633_nm": {"ε1": 15, "ε2": 18}, "dip_in_reflectance": {"wavelength_nm": 690, "reflectance_percent": 46}, "interband_ε2": {"0.5 eV": 34, "0.75 eV": 37, "1 eV": 26, "1.25 eV": 24, "1.5 eV": 21, "2 eV": 18, "3 eV": 27, "5 eV": 11}, "colour_CIELAB": {"L*": 76, "a*": -1, "b*": -4, "C*": 4}, "sunlight_absorbed_by_an_opaque_piece_percent": 48, "daylight_through_a_10_nm_film_percent": 20, "width_of_hyperbolic_range_eV": 0.0, "absorption_of_a_small_sphere_in_water_um2_per_um3": {"400 to 700 nm": 7.7, "700 to 1350 nm": 4.7}, "mean_interband_ε2_from_800_to_2500_nm": 29}, "structure": {"cell": {"a": 6.206, "c": 5.667}, "sites": [["Y", "2c", "1/3", "2/3", 0.25], ["Mo", "2a", 0, 0, 0], ["Ge", "6h", 0.8002, 0.6004, 0.25]], "relaxed_in": "r²SCAN", "starting_structure": "a guess, made by putting other elements into a structure that a learned potential had relaxed, and scaling its cell"}, "ground_state": {"method": "r²SCAN", "program": "dft", "energy_above_hull_meV_per_atom": 135, "magnetic_order": "none"}, "notes_on_the_results": {"notes": ["The free electrons' plasma energy is 2.94 eV (2.3 across c and 4.0 along c). The plasmon is given for light polarised along c, where the crystal conducts best. That polarisation's ε₁ first rises through zero at 0.86 eV, but with an ε₂ of 17 that is too damped to count as a plasmon. The lowest zero that is sharp, or has little loss, is the plasmon at 17.59 eV.", "Up to 8 eV, the mean ε₂ of the transitions between bands has local peaks of 39 at 0.6 eV and 27 at 3.0 eV. For light polarised along c, the ε₂ of the transitions between bands is already over 1 at 0.3 eV, the lowest energy that is looked at, so no onset is given. A clear window, in which it stays under 1 just above the plasmon, is looked for only where the plasmon lies under 5 eV.", "At 633 nm, depending on the polarisation, it reflects 46% across c and 49% along c, a contrast of 2 points by the unrounded values.", "The absorption of a small sphere of it in water has no strong, clear peak between 0.5 and 5 eV, but rises to 49 μm² per μm³ by 5 eV. The sphere's plasmon needs ε₁ near −3.5 and a small ε₂.", "From 0.3 eV, the lowest energy that is looked at, to 0.85 eV, ε₁ is negative for one polarisation and positive for another, and that is the widest of several such stretches. But to count as hyperbolic it has to be larger in size than ε₂ in both, and no such range is 0.05 eV wide. Within that stretch it comes nearest at 0.50 eV, where ε is 30 + 41i across c and −30 + 40i along c."]}, "run_times": {"this_property": ["r²SCAN single point with independent-particle optics (10 atoms, 392 k-points, 144 bands, k·p interpolation between the k-points): 84 s on 4 vCPUs (AMD EPYC)."]}}